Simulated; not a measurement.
{"formula": "Ba2AuZrTe5", "space_group": "Cmc2_1", "property": "Mössbauer parameters", "of": {"nucleus": "197Au"}, "method": {"name": "r²SCAN+rVV10", "program": "dft", "known_error": "Those of linear gold(I) were 11 to 38% too small, and those of square-planar gold(III) up to 1.9 mm/s off, most of all where the measured one is near zero."}, "notes": ["Spin–orbit coupling is left out, which can move the gradients at and beside Au and Te. In our tests it moved some heavy elements' by next to nothing, and Bi's in Bi₂Se₃ by over half."], "values": {"sites": {"Au": {"isomer_shift_mm_per_s": null, "quadrupole_splitting_mm_per_s": -0.32, "Vzz_1e21_V_per_m2": -3.02, "asymmetry": 0.07, "Vzz_axis": "towards a neighbouring Te"}}}, "structure": {"cell": {"a": 4.348, "b": 19.975, "c": 13.697}, "sites": [["Ba", "4a", 0, 0.1176, 0], ["Ba", "4a", 0, 0.1264, 0.3654], ["Au", "4a", 0, 0.4291, 0.0983], ["Zr", "4a", 0, 0.1851, 0.686], ["Te", "4a", 0, 0.0392, 0.7085], ["Te", "4a", 0, 0.2976, 0.0397], ["Te", "4a", 0, 0.303, 0.331], ["Te", "4a", 0, 0.3344, 0.6823], ["Te", "4a", 0, 0.4979, 0.9255]], "relaxed_in": "r²SCAN+rVV10", "starting_structure": "a calculated one from the Alexandria database"}, "ground_state": {"method": "r²SCAN+rVV10", "program": "dft", "energy_above_hull_meV_per_atom": 53, "magnetic_order": "none"}, "notes_on_the_results": {"notes": ["The parameters are for atoms at rest. Velocities are for the γ ray of 77.3 keV. The splitting has the sign of eQVzz, for the ground level's tabulated quadrupole moment Q of +547 mb (Stone, IAEA, INDC(NDS)-0833, 2021).", "At Au the isomer shift comes out as +0.65 mm/s.", "By Löwdin's projections in the DFT code, Au's d orbitals hold 9.67 electrons, and dxy + dx²−y² − (dxz + dyz)/2 − dz² is −0.01, with z along the axis of Vzz. These counts move charge from anions to cations, so they compare only between sites with like neighbours, and to about 0.03 electron. A positive imbalance makes Vzz more positive, but uneven p orbitals, which aren't counted, often outweigh it.", "The isomer shift is against a source in Pt, from the density at the nucleus by a straight line that is fitted to the measured shifts of 12 sites. It misses those by nearly a fifth of their range, so the shift isn't given as a value."]}, "run_times": {"this_property": ["r²SCAN+rVV10 single point with electric field gradients (18 atoms, 432 k-points): 3.7 min on 16 vCPUs (Intel Xeon).", "r²SCAN+rVV10 single point with electric field gradients on a coarser k-mesh as a check (18 atoms, 160 k-points): 4.1 min on 4 vCPUs (Intel Xeon).", "r²SCAN+rVV10 single point (18 atoms, 160 k-points): 59 s on 16 vCPUs (Intel Xeon).", "Together these used 92 vCPU-minutes."]}}